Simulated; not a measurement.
{"material": "amorphous SiO₂/largely crystalline HfO₂ with an oxide layer of 75% Sn and 25% Ga", "family": "dipole layers between amorphous silica and largely crystalline hafnia", "design": {"dopant": "Sn", "codopant": "Ga", "share": 25}, "added_cations_1e14_per_cm2": {"Ga": 1.81, "Sn": 5.44}, "method": "Learned potentials made this structure. NEP89 quenched the two films, and PET-MAD relaxed them, and then, with every mass set to 25 u, melted the middle of the stack at 5000 K, held it at 3200 K for 4.5 ps, cooled it to 1400 K in 9 ps and then to 100 K, and relaxed it. r²SCAN at 500 eV (PAW, Γ point, dipole correction) then relaxed it for up to 12 steps, towards 0.12 eV/Å. Atoms tagged 0 stayed where the potentials put them, and those tagged 2 moved as one body. The undoped stacks' and crystalline oxides' values were calculated beforehand in the DFT code, with the same PAW files. A threshold shift is the vacuum step of a blank, which is the same stack with a layer of HfO₂, less this stack's.", "check_against_measurements": "This method missed its check: for six elements, differences between mean shifts were 0.32 V off, where 0.25 was allowed and predicting no change gives 0.44. That supports a large change's direction, and not its size. The other quantities are unchecked. No measured shift was compared for Ga. No measured shift was compared for Sn.", "limits": "There is no silicon channel, gate metal or fixed charge, and the layer was put at the interface by hand. The potentials have no explicit long-range electrostatics. PET-MAD's energies favour large dipoles more than r²SCAN's do, so it probably exaggerates differences between layers. The slab's free faces can set its gap. The melt's height is fixed by an assumed volume for each oxide, which the added thickness mostly repeats.", "note": "This is one small glass. Its step scatters from glass to glass by 0.6 to 1.2 V, depending on the layer, so only the mean of many is a prediction. A state's shares are as the DFT code divides it among the atoms, and another division would give other shares.", "zero_of_the_shifts": "The blank only adds HfO₂ to HfO₂, which should shift nothing, yet its vacuum step lies 0.26 ± 0.05 V from that of the stack with no layer, for an unknown cause. So the zero of these shifts is unsure by about that much, and those from the blank were mostly more negative than the measured ones.", "threshold_shift_of_all_cells_V": {"mean": 0.114, "standard_error": 0.069, "cells": 120, "mean_from_the_stack_with_no_layer": 0.375}, "r2SCAN": {"vacuum_step_hafnia_less_silica_eV": -1.163, "slab_gap_eV": 2.432, "highest_filled_state_shares": {"Si": 0.0, "O": 0.95, "Hf": 0.05, "Sn": 0.0, "Ga": 0.0}, "lowest_empty_state_shares": {"Si": 0.02, "O": 0.59, "Hf": 0.05, "Sn": 0.33, "Ga": 0.01}, "threshold_shift_V": -0.104, "largest_force_left_eV_per_angstrom": 0.1, "dopants": {"Ga": {"effective_coordination_number": 3.68, "oxygen_bond_angstrom": 1.837, "share_of_its_oxygens_on_Si": 0.75, "share_of_its_oxygens_on_Hf": 0.25}, "Sn": {"effective_coordination_number": 5.09, "oxygen_bond_angstrom": 2.03, "share_of_its_oxygens_on_Si": 0.4, "share_of_its_oxygens_on_Hf": 0.64}}, "Si_O_Si_bridges": 41, "oxygens_on_one_Si": 14, "O_O_bonds": 0}, "structure_from_the_learned_potentials": {"cell_angstrom": [10.5, 10.5, 29.0], "elements": "Si O Si O O O O O O Si O O Si O O O Si O O O Si O O O Si O O O O O Si O Si Si Si Si Si Si O O O O O Si Si O O O Si O O Si O Si Si O O Si O Si O O O O Si O O O O O Si O O O O Hf O O O O Hf O O Hf O Hf Hf O O O O O Hf O Hf O Hf O Hf Hf Hf O Hf O Hf O Hf O Hf O O Hf O O Hf O Hf O O O O O O Hf Hf Hf Hf O O O O Hf O O O O O O O O O Hf O O Sn O Sn O O Sn O O O O Sn Sn O O O O O O O Ga Ga O Sn", "tags": "11010110011110111000000011111010111100011100100100101001100110111001000112222112122212121111211211121212221122211211221112111221122222221111221211111111111111111111111", "positions_angstrom": [[0.554, 0.926, 12.415], [7.631, 0.695, 12.804], [9.562, 9.841, 6.51], [10.481, 7.532, 11.178], [8.583, 8.67, 5.902], [10.434, 1.937, 11.335], [2.184, 0.836, 12.399], [3.155, 3.699, 8.065], [9.185, 4.072, 5.805], [3.36, 6.842, 10.874], [0.942, 9.72, 9.774], [10.375, 9.984, 12.132], [7.443, 8.493, 9.749], [2.905, 9.26, 7.798], [3.628, 10.038, 10.07], [5.647, 3.445, 9.929], [2.432, 9.215, 9.358], [1.441, 1.63, 7.501], [7.373, 2.01, 5.985], [2.531, 6.176, 7.515], [7.741, 3.559, 6.436], [5.068, 5.57, 7.795], [2.299, 7.861, 5.574], [6.284, 1.317, 8.256], [3.315, 10.465, 13.2], [1.452, 3.155, 9.823], [8.866, 9.222, 9.999], [2.716, 6.354, 12.241], [0.875, 4.173, 12.376], [8.574, 0.166, 7.527], [7.494, 0.293, 14.354], [7.752, 3.458, 8.092], [4.838, 9.44, 10.964], [6.844, 2.59, 9.184], [5.327, 3.851, 11.51], [7.602, 2.169, 12.079], [7.122, 0.737, 7.0], [2.515, 6.272, 5.897], [0.587, 4.054, 7.521], [4.695, 10.313, 12.345], [5.887, 5.338, 11.875], [3.824, 3.673, 12.066], [2.121, 0.061, 5.597], [1.067, 1.28, 5.932], [6.944, 6.517, 12.249], [4.037, 5.784, 5.42], [10.129, 0.573, 5.597], [2.714, 8.949, 13.326], [3.575, 5.255, 8.349], [0.416, 9.106, 7.022], [8.642, 3.151, 12.85], [7.108, 8.424, 6.601], [8.391, 5.969, 12.741], [5.492, 5.781, 6.234], [1.964, 9.177, 6.472], [6.272, 9.537, 10.214], [8.475, 9.494, 14.636], [1.657, 3.068, 8.237], [7.347, 8.009, 8.16], [0.366, 3.47, 10.981], [7.368, 7.214, 10.779], [6.373, 9.893, 6.442], [2.407, 7.706, 9.909], [3.673, 5.551, 9.932], [10.292, 9.076, 10.761], [0.985, 2.749, 5.223], [1.237, 5.369, 5.349], [7.76, 2.079, 10.454], [6.233, 7.219, 5.968], [6.572, 4.59, 5.908], [0.334, 4.105, 5.92], [6.361, 7.435, 13.46], [0.894, 9.93, 15.421], [2.372, 8.087, 21.957], [0.609, 3.153, 23.772], [4.121, 6.973, 22.244], [5.866, 5.567, 21.758], [0.707, 7.521, 16.228], [4.032, 1.521, 20.165], [7.625, 0.346, 23.709], [5.798, 0.934, 19.408], [4.117, 3.157, 23.77], [0.615, 0.344, 23.715], [4.114, 1.722, 22.245], [7.752, 3.863, 15.776], [0.621, 6.97, 22.25], [9.146, 5.17, 19.776], [7.613, 3.156, 23.768], [7.574, 4.216, 20.349], [7.876, 6.926, 20.113], [0.525, 1.163, 19.896], [6.086, 2.932, 18.561], [9.363, 4.306, 23.345], [7.998, 1.494, 15.299], [5.824, 4.797, 19.65], [2.359, 0.31, 21.76], [8.959, 10.489, 19.615], [9.745, 6.229, 18.064], [7.554, 2.417, 17.25], [2.363, 4.305, 23.345], [2.495, 0.337, 19.408], [5.865, 2.838, 21.95], [0.806, 7.632, 18.448], [4.113, 5.597, 23.711], [0.611, 1.72, 22.243], [4.127, 8.405, 23.772], [8.522, 5.511, 16.676], [0.678, 6.582, 20.146], [5.866, 4.307, 23.339], [7.62, 8.406, 23.77], [5.871, 8.09, 21.948], [6.548, 7.677, 18.798], [0.371, 3.917, 19.912], [9.364, 5.566, 21.764], [2.11, 4.955, 19.609], [8.451, 7.311, 15.792], [9.374, 9.558, 23.341], [9.374, 8.088, 21.956], [3.907, 4.295, 19.839], [9.042, 1.179, 18.012], [10.183, 4.872, 15.44], [0.626, 8.403, 23.777], [8.988, 3.771, 18.07], [1.651, 1.374, 15.57], [0.197, 2.511, 18.339], [7.616, 1.722, 22.239], [5.874, 9.555, 23.34], [5.032, 6.822, 19.61], [1.88, 1.14, 17.595], [5.868, 0.313, 21.758], [7.612, 5.598, 23.717], [7.621, 6.973, 22.244], [4.117, 0.346, 23.713], [2.362, 2.834, 21.96], [9.369, 0.313, 21.753], [2.357, 5.562, 21.762], [9.731, 9.066, 18.075], [6.245, 0.814, 17.305], [2.166, 6.202, 17.924], [4.326, 10.168, 18.514], [0.615, 5.595, 23.722], [2.372, 9.556, 23.345], [7.672, 1.427, 20.161], [9.363, 2.84, 21.952], [9.742, 8.939, 16.071], [6.136, 2.754, 12.387], [2.592, 4.652, 13.226], [0.006, 2.392, 16.235], [1.79, 9.047, 19.338], [1.559, 5.001, 16.25], [9.778, 4.531, 10.427], [4.619, 7.838, 11.183], [3.506, 8.684, 16.339], [0.247, 1.565, 13.91], [2.215, 8.161, 15.019], [9.391, 3.056, 14.65], [3.41, 0.637, 14.71], [6.915, 5.74, 17.966], [6.242, 8.319, 16.783], [6.094, 10.044, 14.793], [2.268, 3.493, 14.945], [1.738, 3.779, 17.814], [2.483, 6.105, 14.822], [9.595, 6.012, 11.413], [6.945, 8.147, 15.004], [7.129, 9.596, 19.354], [4.989, 9.92, 16.582]]}, "structure_after_r2SCAN": {"cell_angstrom": [10.5, 10.5, 29.0], "elements": "Si O Si O O O O O O Si O O Si O O O Si O O O Si O O O Si O O O O O Si O Si Si Si Si Si Si O O O O O Si Si O O O Si O O Si O Si Si O O Si O Si O O O O Si O O O O O Si O O O O Hf O O O O Hf O O Hf O Hf Hf O O O O O Hf O Hf O Hf O Hf Hf Hf O Hf O Hf O Hf O Hf O O Hf O O Hf O Hf O O O O O O Hf Hf Hf Hf O O O O Hf O O O O O O O O O Hf O O Sn O Sn O O Sn O O O O Sn Sn O O O O O O O Ga Ga O Sn", "tags": "11010110011110111000000011111010111100011100100100101001100110111001000112222112122212121111211211121212221122211211221112111221122222221111221211111111111111111111111", "positions_angstrom": [[0.605, 0.645, 12.414], [7.686, 0.483, 12.622], [9.562, 9.841, 6.51], [10.446, 7.288, 10.95], [8.583, 8.67, 5.902], [10.617, 1.655, 11.275], [2.219, 0.665, 12.808], [3.155, 3.699, 8.065], [9.185, 4.072, 5.805], [3.342, 6.768, 10.866], [0.89, 9.581, 9.683], [10.55, 9.672, 12.092], [7.415, 8.421, 9.747], [2.905, 9.26, 7.798], [3.554, 9.964, 10.132], [5.667, 3.362, 9.889], [2.409, 9.141, 9.338], [1.441, 1.63, 7.501], [7.373, 2.01, 5.985], [2.531, 6.176, 7.515], [7.741, 3.559, 6.436], [5.068, 5.57, 7.795], [2.299, 7.861, 5.574], [6.284, 1.317, 8.256], [3.477, 10.215, 13.295], [1.484, 3.075, 9.82], [8.826, 9.144, 10.065], [2.658, 6.207, 12.191], [0.816, 4.03, 12.301], [8.574, 0.166, 7.527], [7.583, 0.008, 14.157], [7.752, 3.458, 8.092], [4.82, 9.353, 10.942], [6.875, 2.556, 9.154], [5.355, 3.687, 11.466], [7.627, 1.986, 11.977], [7.122, 0.737, 7.0], [2.515, 6.272, 5.897], [0.587, 4.054, 7.521], [4.76, 10.239, 12.318], [5.887, 5.17, 11.828], [3.841, 3.472, 11.965], [2.121, 0.061, 5.597], [1.067, 1.28, 5.932], [6.957, 6.348, 12.137], [4.037, 5.784, 5.42], [10.129, 0.573, 5.597], [2.924, 8.695, 13.261], [3.575, 5.255, 8.349], [0.416, 9.106, 7.022], [8.711, 2.938, 12.706], [7.108, 8.424, 6.601], [8.41, 5.797, 12.604], [5.492, 5.781, 6.234], [1.964, 9.177, 6.472], [6.229, 9.462, 10.164], [8.596, 9.231, 14.383], [1.657, 3.068, 8.237], [7.347, 8.009, 8.16], [0.34, 3.24, 10.941], [7.297, 7.096, 10.693], [6.373, 9.893, 6.442], [2.41, 7.631, 9.882], [3.687, 5.492, 9.931], [10.296, 8.866, 10.68], [0.985, 2.749, 5.223], [1.237, 5.369, 5.349], [7.81, 1.973, 10.363], [6.233, 7.219, 5.968], [6.572, 4.59, 5.908], [0.334, 4.105, 5.92], [6.358, 7.226, 13.346], [0.995, 9.615, 15.182], [2.428, 7.699, 21.678], [0.665, 2.765, 23.493], [4.177, 6.585, 21.965], [5.922, 5.179, 21.479], [0.736, 7.202, 15.967], [4.069, 1.15, 19.898], [7.681, -0.042, 23.43], [5.834, 0.578, 19.161], [4.173, 2.769, 23.491], [0.671, -0.044, 23.436], [4.17, 1.334, 21.966], [7.748, 3.569, 15.581], [0.677, 6.582, 21.971], [9.205, 4.803, 19.512], [7.668, 2.768, 23.489], [7.635, 3.848, 20.065], [7.866, 6.543, 19.836], [0.574, 0.79, 19.668], [6.102, 2.595, 18.336], [9.419, 3.918, 23.066], [8.049, 1.199, 15.129], [5.874, 4.453, 19.401], [2.415, -0.078, 21.481], [9.003, 10.126, 19.353], [9.76, 5.914, 17.825], [7.584, 2.091, 17.062], [2.418, 3.917, 23.066], [2.535, -0.04, 19.158], [5.92, 2.45, 21.671], [0.853, 7.271, 18.184], [4.169, 5.209, 23.432], [0.666, 1.332, 21.964], [4.183, 8.017, 23.493], [8.515, 5.24, 16.455], [0.738, 6.222, 19.875], [5.922, 3.919, 23.06], [7.676, 8.018, 23.491], [5.927, 7.702, 21.67], [6.501, 7.362, 18.585], [0.443, 3.555, 19.674], [9.42, 5.178, 21.485], [2.183, 4.602, 19.364], [8.506, 7.045, 15.577], [9.43, 9.17, 23.062], [9.43, 7.7, 21.678], [3.968, 3.925, 19.592], [9.102, 0.84, 17.762], [10.217, 4.584, 15.238], [0.681, 8.015, 23.498], [9.048, 3.45, 17.813], [1.672, 1.078, 15.338], [0.251, 2.154, 18.132], [7.672, 1.334, 21.96], [5.929, 9.167, 23.061], [4.994, 6.484, 19.417], [1.889, 0.78, 17.361], [5.924, -0.075, 21.479], [7.668, 5.21, 23.438], [7.676, 6.585, 21.965], [4.173, -0.042, 23.434], [2.418, 2.446, 21.681], [9.425, -0.075, 21.475], [2.413, 5.174, 21.483], [9.812, 8.753, 17.826], [6.282, 0.479, 17.086], [2.191, 5.829, 17.649], [4.362, 9.81, 18.262], [0.671, 5.207, 23.443], [2.428, 9.168, 23.066], [7.724, 1.075, 19.873], [9.419, 2.452, 21.673], [9.826, 8.649, 15.823], [6.17, 2.578, 12.325], [2.586, 4.432, 13.079], [0.098, 2.131, 16.053], [1.87, 8.662, 19.061], [1.584, 4.596, 16.055], [9.708, 4.235, 10.357], [4.598, 7.758, 11.178], [3.636, 8.202, 16.162], [0.098, 1.245, 13.836], [2.312, 7.787, 14.86], [9.387, 2.788, 14.528], [3.668, 0.267, 14.854], [6.895, 5.441, 17.696], [6.276, 8.064, 16.606], [6.204, 9.745, 14.594], [2.287, 3.147, 14.712], [1.839, 3.393, 17.606], [2.564, 5.742, 14.702], [9.635, 5.75, 11.307], [6.99, 7.906, 14.868], [7.182, 9.234, 19.126], [4.965, 9.644, 16.317]]}, "run_times": ["melt and quench of 2 cells with the learned potential PET-MAD, 64 runs (167 atoms): 2,105 to 6,058 s each on 4 vCPUs (AMD EPYC, Intel Xeon).", "r²SCAN relaxation, 128 runs (167 atoms): 113 to 1,350 s each on 16 vCPUs (AMD EPYC, Intel Xeon).", "HSE06 single point, 4 runs (167 atoms): 551 to 1,048 s each on 16 vCPUs (Intel Xeon)."]}